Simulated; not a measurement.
{"material": "amorphous Hf₀.₈Ti₀.₂O₁.₄₅N₀.₃₆ on Ge", "family": "amorphous insulators on silicon, germanium and other cubic channels", "design": {"channel": "Ge", "host": "Hf", "guest": "Ti", "share": 0.2, "nitrogen": 0.2}, "what": "one periodic stack of amorphous Hf₀.₈Ti₀.₂O₁.₄₅N₀.₃₆ and Ge(001), with two interfaces", "formula": "Hf36Ti9Ge88N20O76", "method": "A stack is periodic, with two abrupt interfaces on Ge(001), and has no native oxide, interlayer, hydrogen or fixed charge. The insulator has just enough extra anions to take the electrons of the faces' cut bonds. The insulator was melted and quenched between the faces by the learned potential PET-MAD, with every mass set to 25 u, under restraints that keep the channel whole, its back bonds free of anions, the anions apart and the film unpolarised. Then r²SCAN relaxed it for up to about eight steps at one k-point, with the channel's inner planes held, and lined up the two sides by the potentials at their atoms. The insulator's edges are medians over 6 cells of the glass alone, which PET-MAD quenched and r²SCAN relaxed. They are from PBE0 with 1/ε∞ of exact exchange, in one snapshot of PET-MAD's zero-point and 300 K vibrations. The channel's edges are HSE06's at r²SCAN's lattice, with the valence edge raised as spin–orbit coupling raises r²SCAN's. The code is our DFT code, but for the channel's lattice and spin–orbit shift and the glass's ε∞, which are VASP's.", "check_against_measurements": {"summary": "This method failed its check, against internal photoemission from one group on 12 channels and photoemission from seven groups on silicon. Between channels, a change in the insulator's conduction edge over the channel's valence edge was 0.68 eV off (root mean square), where 0.5 was allowed and predicting no change gives 0.70. A change of insulator was 0.69 eV off for electrons, against 0.64, and 0.87 for holes, against 0.92. Without silica, both were about twice as far off as predicting no change. Against internal photoemission, the conduction edges of insulators other than silica lay 0.5 eV too low on silicon, on average, and 0.5 eV too high on germanium. Barriers for holes were 0.7 eV too high on average, and Al₂O₃'s and HfO₂'s on silicon 0.9 to 2.3 eV too high. Nine of the alloy channels weren't compared, SiGe among them. The channel's gap, which the barrier for electrons subtracts, is unchecked, as are the density, the permittivity and the bonds.", "properties": {}}, "caveats": ["The potential feels no long-range field, and it sets where the ions near the interface end up, and so the interface's dipole. Melting eight pairs again in r²SCAN moved their mean barriers by up to 0.7 eV, and the standard errors leave that out.", "A stack has a gap if r²SCAN gives it over 0.3 eV at its one k-point. The others are averaged in, and the mean is unsound if they are the majority.", "By our own rule, a cell is partly crystallised if its cations' strongest Bragg peak is over half a perfect crystal's. Glassy ones have 0.15 to 0.4 of it, and some lie between.", "The hybrid's gaps of these glasses can miss those of real films by about 2 eV either way. Silica's is 9.9 eV against a measured 8.9 (Afanas'ev and Stesmans, 2000)."], "against_photoemission": "This very pair wasn't compared. In the check's HfO₂ on Ge, the insulator's conduction edge over the channel's valence edge is 0.52 eV above one group's measured value, and the barrier for holes is within 0.1 eV of what follows from that group's gap of the insulator. Nitrogen moves the valence edge, and this design may miss by another amount.", "this_stack": {"electron_barrier_ev": 1.143, "hole_barrier_ev": 2.712, "r2scan_gap_at_one_k_point_ev": 0.514}, "mean_of_all_stacks": {"electron_barrier_ev": 1.521, "hole_barrier_ev": 2.332, "percent_with_a_gap": 80.0}, "partly_crystallised": false, "strongest_bragg_peak_of_the_cations": 0.255, "mean_atom_of_the_channel_faces": {"bonds_to_insulator_anions": 1.938, "bonds_to_insulator_cations": 0.062, "bonds_along_the_face": 0.0, "share_with_under_four_bonds": 0.062}, "largest_force_left_ev_angstrom": 0.301, "quench_ps": 14.1, "structure_from_learned_potential": {"lattice_angstrom": [[11.361, 0.0, 0.0], [0.0, 11.361, 0.0], [0.0, 0.0, 30.523]], "sites_fractional": [["Ge", 0.0102, 0.0315, 0.4601], ["Ge", 0.2306, 0.2193, 0.4786], ["Ge", 0.0032, 0.5284, 0.4721], ["Ge", 0.2049, 0.7377, 0.4659], ["Ge", 0.5397, 0.9798, 0.4701], ["Ge", 0.7089, 0.2347, 0.4761], ["Ge", 0.5091, 0.5259, 0.462], ["Ge", 0.7287, 0.7197, 0.4558], ["Ge", 0.128, 0.3768, 0.4292], ["Ge", 0.3781, 0.1075, 0.4288], ["Ge", 0.121, 0.8857, 0.4162], ["Ge", 0.3574, 0.6293, 0.4198], ["Ge", 0.6178, 0.3737, 0.4216], ["Ge", 0.8579, 0.1416, 0.4228], ["Ge", 0.6297, 0.8689, 0.4125], ["Ge", 0.8787, 0.6142, 0.4149], ["Ge", 1.0, 0.2566, 0.3771], ["Ge", 0.2558, 0.0037, 0.3734], ["Ge", 0.9984, 0.7516, 0.372], ["Ge", 0.2447, 0.4939, 0.3744], ["Ge", 0.4926, 0.2429, 0.3767], ["Ge", 0.7542, 0.0046, 0.3722], ["Ge", 0.4911, 0.7471, 0.3721], ["Ge", 0.7462, 0.4922, 0.3723], ["Ge", 0.125, 0.125, 0.3257], ["Ge", 0.375, 0.375, 0.3257], ["Ge", 0.125, 0.625, 0.3257], ["Ge", 0.375, 0.875, 0.3257], ["Ge", 0.625, 0.125, 0.3257], ["Ge", 0.875, 0.375, 0.3257], ["Ge", 0.625, 0.625, 0.3257], ["Ge", 0.875, 0.875, 0.3257], ["Ge", 0.0, 0.0, 0.2792], ["Ge", 0.25, 0.25, 0.2792], ["Ge", 0.0, 0.5, 0.2792], ["Ge", 0.25, 0.75, 0.2792], ["Ge", 0.5, 0.0, 0.2792], ["Ge", 0.75, 0.25, 0.2792], ["Ge", 0.5, 0.5, 0.2792], ["Ge", 0.75, 0.75, 0.2792], ["Ge", 0.125, 0.375, 0.2326], ["Ge", 0.375, 0.125, 0.2326], ["Ge", 0.125, 0.875, 0.2326], ["Ge", 0.375, 0.625, 0.2326], ["Ge", 0.625, 0.375, 0.2326], ["Ge", 0.875, 0.125, 0.2326], ["Ge", 0.625, 0.875, 0.2326], ["Ge", 0.875, 0.625, 0.2326], ["Ge", 0.0, 0.25, 0.1861], ["Ge", 0.25, 0.0, 0.1861], ["Ge", 0.0, 0.75, 0.1861], ["Ge", 0.25, 0.5, 0.1861], ["Ge", 0.5, 0.25, 0.1861], ["Ge", 0.75, 0.0, 0.1861], ["Ge", 0.5, 0.75, 0.1861], ["Ge", 0.75, 0.5, 0.1861], ["Ge", 0.125, 0.125, 0.1396], ["Ge", 0.375, 0.375, 0.1396], ["Ge", 0.125, 0.625, 0.1396], ["Ge", 0.375, 0.875, 0.1396], ["Ge", 0.625, 0.125, 0.1396], ["Ge", 0.875, 0.375, 0.1396], ["Ge", 0.625, 0.625, 0.1396], ["Ge", 0.875, 0.875, 0.1396], ["Ge", 0.9984, 0.003, 0.0956], ["Ge", 0.2457, 0.2573, 0.0943], ["Ge", 0.0021, 0.4995, 0.0899], ["Ge", 0.2558, 0.7442, 0.0902], ["Ge", 0.507, 0.9947, 0.0927], ["Ge", 0.752, 0.2515, 0.092], ["Ge", 0.4947, 0.5063, 0.0902], ["Ge", 0.7515, 0.7522, 0.0912], ["Ge", 0.1348, 0.3798, 0.0422], ["Ge", 0.3743, 0.1253, 0.0543], ["Ge", 0.1244, 0.879, 0.0524], ["Ge", 0.3794, 0.6279, 0.0354], ["Ge", 0.6277, 0.3799, 0.0466], ["Ge", 0.8923, 0.1379, 0.0476], ["Ge", 0.6391, 0.8862, 0.0422], ["Ge", 0.8805, 0.6307, 0.0439], ["Ge", 0.0452, 0.2216, 0.9962], ["Ge", 0.2291, 0.0237, 0.0097], ["Ge", 0.9935, 0.7817, 0.0013], ["Ge", 0.273, 0.4695, 0.9866], ["Ge", 0.4815, 0.2617, 0.0092], ["Ge", 0.7939, 0.005, 0.9981], ["Ge", 0.5356, 0.7474, 0.9916], ["Ge", 0.7336, 0.5215, 0.9992], ["Ti", 0.563, 0.8695, 0.6745], ["Hf", 0.05, 0.9271, 0.721], ["O", 0.6335, 0.626, 0.9764], ["O", 0.3231, 0.3742, 0.6078], ["Hf", 0.8507, 0.9181, 0.9112], ["Ti", 0.3874, 0.9076, 0.5454], ["O", 0.5765, 0.8127, 0.6192], ["O", 0.3737, 0.6013, 0.7675], ["O", 0.6813, 0.545, 0.7371], ["Hf", 0.8244, 0.9858, 0.6192], ["O", 0.1384, 0.2946, 0.7545], ["O", 0.7963, 0.4001, 0.6285], ["O", 0.2327, 0.8161, 0.7955], ["O", 0.8515, 0.8181, 0.5935], ["O", 0.8747, 0.5918, 0.8291], ["O", 0.8007, 0.6517, 0.6662], ["Hf", 0.3646, 0.7847, 0.8398], ["Hf", 0.1126, 0.0158, 0.5475], ["O", 0.5395, 0.2308, 0.8202], ["O", 0.3414, 0.5825, 0.5809], ["O", 0.7377, 0.1459, 0.6175], ["N", 0.641, 0.0426, 0.7971], ["O", 0.7242, 0.2719, 0.5334], ["Hf", 0.6089, 0.3834, 0.8487], ["Hf", 0.8008, 0.4843, 0.6912], ["O", 0.1873, 0.4927, 0.5324], ["Hf", 0.9926, 0.6911, 0.7966], ["Ti", 0.3776, 0.5172, 0.8262], ["O", 0.791, 0.7396, 0.9041], ["O", 0.6539, 0.2033, 0.7079], ["O", 0.4837, 0.668, 0.858], ["O", 0.6193, 0.4336, 0.6771], ["O", 0.9441, 0.8217, 0.6815], ["Ti", 0.7889, 0.7811, 0.7066], ["Ti", 0.3263, 0.436, 0.5469], ["O", 0.7909, 0.4568, 0.9498], ["O", 0.947, 0.9694, 0.859], ["O", 0.9816, 0.2826, 0.944], ["N", 0.1705, 0.6632, 0.6343], ["O", 0.7065, 0.9414, 0.8734], ["N", 0.4458, 0.1135, 0.9058], ["Hf", 0.5084, 0.4937, 0.7285], ["Hf", 0.2418, 0.83, 0.6476], ["Ti", 0.9947, 0.1927, 0.7271], ["Hf", 0.8797, 0.3003, 0.8101], ["O", 0.87, 0.3785, 0.8763], ["O", 0.3453, 0.1659, 0.6615], ["O", 0.7397, 0.3994, 0.8029], ["O", 0.9776, 0.9399, 0.509], ["Hf", 0.301, 0.5303, 0.6433], ["O", 0.9761, 0.0575, 0.5948], ["N", 0.0703, 0.6709, 0.4956], ["Hf", 0.1216, 0.9131, 0.8393], ["Hf", 0.8026, 0.2462, 0.9171], ["O", 0.5379, 0.4907, 0.7985], ["O", 0.0146, 0.867, 0.7816], ["Hf", 0.7592, 0.0579, 0.7194], ["O", 0.7078, 0.9718, 0.5686], ["O", 0.3015, 0.2663, 0.5311], ["O", 0.678, 0.5499, 0.8666], ["O", 0.9824, 0.5298, 0.6767], ["Hf", 0.3535, 0.1955, 0.5974], ["O", 0.0957, 0.832, 0.5715], ["O", 0.8485, 0.6851, 0.7549], ["O", 0.3372, 0.8399, 0.5955], ["N", 0.8917, 0.8862, 0.9769], ["N", 0.9653, 0.6134, 0.5777], ["Hf", 0.0733, 0.45, 0.726], ["Hf", 0.1541, 0.6624, 0.9042], ["O", 0.268, 0.62, 0.8516], ["O", 0.5352, 0.2556, 0.6009], ["O", 0.2285, 0.2784, 0.8827], ["O", 0.7855, 0.7805, 0.5065], ["Hf", 0.5949, 0.0934, 0.8653], ["N", 0.9253, 0.0791, 0.6848], ["O", 0.2847, 0.7564, 0.5167], ["Hf", 0.2808, 0.2562, 0.7104], ["N", 0.3826, 0.3465, 0.9747], ["O", 0.3011, 0.3915, 0.8088], ["N", 0.0978, 0.1344, 0.4948], ["O", 0.1799, 0.0734, 0.8337], ["O", 0.0932, 0.5773, 0.7676], ["O", 0.4924, 0.9079, 0.8603], ["O", 0.0494, 0.7456, 0.8567], ["Hf", 0.3852, 0.2828, 0.9114], ["N", 0.7849, 0.0768, 0.9426], ["O", 0.4534, 0.0603, 0.5713], ["O", 0.0763, 0.7302, 0.9561], ["Hf", 0.6603, 0.7925, 0.561], ["Ti", 0.608, 0.8882, 0.7748], ["Hf", 0.9458, 0.7744, 0.5377], ["Hf", 0.1847, 0.66, 0.5599], ["O", 0.4498, 0.3261, 0.7267], ["O", 0.1104, 0.0801, 0.7414], ["O", 0.3416, 0.1615, 0.7644], ["N", 0.6142, 0.1091, 0.4918], ["O", 0.0167, 0.5447, 0.8941], ["N", 0.8808, 0.1355, 0.7726], ["N", 0.7293, 0.9255, 0.6722], ["O", 0.6628, 0.7618, 0.8119], ["Ti", 0.8192, 0.0393, 0.8181], ["Hf", 0.3902, 0.942, 0.9208], ["O", 0.7823, 0.9077, 0.7557], ["N", 0.5292, 0.8705, 0.5173], ["N", 0.1468, 0.1184, 0.9745], ["O", 0.3889, 0.8387, 0.6854], ["O", 0.619, 0.6273, 0.4804], ["Ti", 0.0709, 0.1095, 0.6416], ["Hf", 0.2071, 0.2358, 0.8145], ["O", 0.4488, 0.8401, 0.7785], ["O", 0.2337, 0.429, 0.6934], ["O", 0.8933, 0.4705, 0.5082], ["O", 0.3297, 0.9357, 0.9805], ["Hf", 0.8379, 0.5617, 0.896], ["Hf", 0.6129, 0.7705, 0.8823], ["Hf", 0.3285, 0.7557, 0.7421], ["O", 0.1736, 0.7985, 0.7125], ["O", 0.7082, 0.618, 0.5674], ["Hf", 0.9781, 0.6765, 0.6395], ["O", 0.6295, 0.2738, 0.9026], ["N", 0.9136, 0.3619, 0.7358], ["O", 0.1865, 0.1237, 0.595], ["N", 0.2532, 0.8537, 0.8866], ["Hf", 0.6246, 0.1284, 0.5599], ["O", 0.101, 0.2411, 0.6744], ["O", 0.4477, 0.4189, 0.8748], ["Hf", 0.0792, 0.3782, 0.8998], ["Hf", 0.6563, 0.2849, 0.6459], ["O", 0.2689, 0.9875, 0.5208], ["O", 0.051, 0.315, 0.8341], ["Hf", 0.7178, 0.5957, 0.7981], ["O", 0.556, 0.9994, 0.7229], ["Hf", 0.5191, 0.1642, 0.7577], ["O", 0.139, 0.9709, 0.6596], ["N", 0.2027, 0.4919, 0.934], ["N", 0.5208, 0.8177, 0.9388], ["Hf", 0.828, 0.4995, 0.5676], ["N", 0.7912, 0.1691, 0.8534], ["O", 0.4189, 0.5914, 0.6837], ["O", 0.448, 0.4634, 0.5098], ["O", 0.6185, 0.771, 0.7176]]}, "structure_after_r2scan": {"lattice_angstrom": [[11.361, 0.0, 0.0], [0.0, 11.361, 0.0], [0.0, 0.0, 30.523]], "sites_fractional": [["Ge", 0.0083, 0.0288, 0.4595], ["Ge", 0.2294, 0.2161, 0.4776], ["Ge", 0.0054, 0.5265, 0.471], ["Ge", 0.2045, 0.7355, 0.463], ["Ge", 0.5358, 0.9837, 0.4683], ["Ge", 0.7053, 0.2364, 0.4749], ["Ge", 0.5077, 0.5261, 0.4601], ["Ge", 0.7293, 0.7193, 0.4535], ["Ge", 0.1298, 0.3751, 0.4298], ["Ge", 0.3753, 0.1053, 0.4287], ["Ge", 0.1196, 0.8865, 0.4157], ["Ge", 0.3557, 0.6282, 0.4183], ["Ge", 0.6169, 0.3747, 0.4205], ["Ge", 0.8564, 0.1403, 0.4233], ["Ge", 0.6305, 0.8713, 0.4123], ["Ge", 0.8803, 0.6133, 0.4145], ["Ge", 0.9999, 0.2552, 0.3769], ["Ge", 0.255, 0.003, 0.3723], ["Ge", 0.9984, 0.751, 0.3713], ["Ge", 0.2437, 0.4922, 0.3733], ["Ge", 0.4921, 0.2412, 0.376], ["Ge", 0.7546, 0.0051, 0.3713], ["Ge", 0.4922, 0.7481, 0.3717], ["Ge", 0.7466, 0.4922, 0.3715], ["Ge", 0.125, 0.125, 0.3257], ["Ge", 0.375, 0.375, 0.3257], ["Ge", 0.125, 0.625, 0.3257], ["Ge", 0.375, 0.875, 0.3257], ["Ge", 0.625, 0.125, 0.3257], ["Ge", 0.875, 0.375, 0.3257], ["Ge", 0.625, 0.625, 0.3257], ["Ge", 0.875, 0.875, 0.3257], ["Ge", 0.0, 0.0, 0.2792], ["Ge", 0.25, 0.25, 0.2792], ["Ge", 0.0, 0.5, 0.2792], ["Ge", 0.25, 0.75, 0.2792], ["Ge", 0.5, 0.0, 0.2792], ["Ge", 0.75, 0.25, 0.2792], ["Ge", 0.5, 0.5, 0.2792], ["Ge", 0.75, 0.75, 0.2792], ["Ge", 0.125, 0.375, 0.2326], ["Ge", 0.375, 0.125, 0.2326], ["Ge", 0.125, 0.875, 0.2326], ["Ge", 0.375, 0.625, 0.2326], ["Ge", 0.625, 0.375, 0.2326], ["Ge", 0.875, 0.125, 0.2326], ["Ge", 0.625, 0.875, 0.2326], ["Ge", 0.875, 0.625, 0.2326], ["Ge", 0.0, 0.25, 0.1861], ["Ge", 0.25, 0.0, 0.1861], ["Ge", 0.0, 0.75, 0.1861], ["Ge", 0.25, 0.5, 0.1861], ["Ge", 0.5, 0.25, 0.1861], ["Ge", 0.75, 0.0, 0.1861], ["Ge", 0.5, 0.75, 0.1861], ["Ge", 0.75, 0.5, 0.1861], ["Ge", 0.125, 0.125, 0.1396], ["Ge", 0.375, 0.375, 0.1396], ["Ge", 0.125, 0.625, 0.1396], ["Ge", 0.375, 0.875, 0.1396], ["Ge", 0.625, 0.125, 0.1396], ["Ge", 0.875, 0.375, 0.1396], ["Ge", 0.625, 0.625, 0.1396], ["Ge", 0.875, 0.875, 0.1396], ["Ge", 0.9991, 0.0007, 0.0947], ["Ge", 0.2479, 0.2551, 0.094], ["Ge", 0.0036, 0.4978, 0.0903], ["Ge", 0.2555, 0.7434, 0.0901], ["Ge", 0.5089, 0.9918, 0.0932], ["Ge", 0.7541, 0.2485, 0.0927], ["Ge", 0.4951, 0.5047, 0.0904], ["Ge", 0.7524, 0.7512, 0.091], ["Ge", 0.1345, 0.376, 0.0417], ["Ge", 0.371, 0.1133, 0.0535], ["Ge", 0.1239, 0.8751, 0.0503], ["Ge", 0.3799, 0.6243, 0.035], ["Ge", 0.6319, 0.3768, 0.0469], ["Ge", 0.8869, 0.1315, 0.0459], ["Ge", 0.6368, 0.8808, 0.0409], ["Ge", 0.8814, 0.6275, 0.0437], ["Ge", 0.0425, 0.2173, 0.9973], ["Ge", 0.2253, 0.0196, 0.0065], ["Ge", 0.9912, 0.7763, 0.9997], ["Ge", 0.2776, 0.4633, 0.9877], ["Ge", 0.4724, 0.2653, 0.016], ["Ge", 0.7896, 0.9963, 0.9964], ["Ge", 0.5356, 0.7389, 0.9917], ["Ge", 0.7356, 0.5184, 0.9991], ["Ti", 0.5653, 0.8642, 0.6724], ["Hf", 0.0531, 0.9146, 0.7187], ["O", 0.6338, 0.6188, 0.9758], ["O", 0.3189, 0.3695, 0.6062], ["Hf", 0.8489, 0.9035, 0.9092], ["Ti", 0.3896, 0.9033, 0.5448], ["O", 0.5746, 0.8152, 0.6158], ["O", 0.3789, 0.5971, 0.7724], ["O", 0.6781, 0.5362, 0.7359], ["Hf", 0.8204, 0.9836, 0.6152], ["O", 0.1417, 0.2814, 0.7551], ["O", 0.7857, 0.3939, 0.628], ["O", 0.233, 0.8006, 0.7921], ["O", 0.8409, 0.8177, 0.5888], ["O", 0.8791, 0.5773, 0.8271], ["O", 0.8002, 0.6406, 0.6652], ["Hf", 0.3648, 0.7632, 0.8358], ["Hf", 0.1124, 0.0125, 0.5464], ["O", 0.5502, 0.2207, 0.8209], ["O", 0.3532, 0.5767, 0.5815], ["O", 0.7308, 0.1414, 0.6178], ["N", 0.6424, 0.0283, 0.7976], ["O", 0.7243, 0.2737, 0.5323], ["Hf", 0.62, 0.3741, 0.8496], ["Hf", 0.7951, 0.4769, 0.6894], ["O", 0.1993, 0.4997, 0.5299], ["Hf", 0.9949, 0.6764, 0.7935], ["Ti", 0.3815, 0.501, 0.8282], ["O", 0.793, 0.7273, 0.9032], ["O", 0.6549, 0.1972, 0.7083], ["O", 0.4815, 0.6473, 0.8579], ["O", 0.6071, 0.4297, 0.6762], ["O", 0.9469, 0.8069, 0.6802], ["Ti", 0.7901, 0.774, 0.7042], ["Ti", 0.3324, 0.4338, 0.5457], ["O", 0.7938, 0.453, 0.9499], ["O", 0.9458, 0.9526, 0.8567], ["O", 0.98, 0.2781, 0.9437], ["N", 0.1742, 0.6539, 0.6328], ["O", 0.703, 0.9258, 0.8735], ["N", 0.4501, 0.0967, 0.9045], ["Hf", 0.5056, 0.4856, 0.7307], ["Hf", 0.2431, 0.825, 0.6455], ["Ti", 0.9957, 0.1801, 0.7275], ["Hf", 0.8808, 0.2907, 0.8097], ["O", 0.8469, 0.3705, 0.8739], ["O", 0.3476, 0.162, 0.6606], ["O", 0.7412, 0.3891, 0.7999], ["O", 0.9795, 0.9337, 0.5078], ["Hf", 0.3036, 0.5245, 0.6428], ["O", 0.9736, 0.0544, 0.5931], ["N", 0.0728, 0.669, 0.4946], ["Hf", 0.1234, 0.8979, 0.8361], ["Hf", 0.8031, 0.2376, 0.9177], ["O", 0.5409, 0.475, 0.7988], ["O", 0.0156, 0.8523, 0.7787], ["Hf", 0.7581, 0.0478, 0.7178], ["O", 0.7062, 0.975, 0.5643], ["O", 0.3008, 0.2636, 0.5296], ["O", 0.6804, 0.5471, 0.8654], ["O", 0.98, 0.5097, 0.6745], ["Hf", 0.3493, 0.1923, 0.5963], ["O", 0.0962, 0.8268, 0.5708], ["O", 0.8483, 0.6727, 0.7532], ["O", 0.3303, 0.815, 0.5906], ["N", 0.8905, 0.8814, 0.9754], ["N", 0.9552, 0.6076, 0.5781], ["Hf", 0.0756, 0.4334, 0.7233], ["Hf", 0.153, 0.6539, 0.9023], ["O", 0.2657, 0.6001, 0.8515], ["O", 0.5309, 0.2553, 0.5991], ["O", 0.2402, 0.2679, 0.8838], ["O", 0.788, 0.776, 0.5045], ["Hf", 0.6025, 0.0837, 0.8676], ["N", 0.9272, 0.0685, 0.6836], ["O", 0.2925, 0.7561, 0.5118], ["Hf", 0.285, 0.2447, 0.7116], ["N", 0.386, 0.338, 0.9746], ["O", 0.3074, 0.3738, 0.8088], ["N", 0.0979, 0.1302, 0.4939], ["O", 0.1832, 0.059, 0.8335], ["O", 0.0948, 0.565, 0.7627], ["O", 0.4887, 0.8826, 0.8583], ["O", 0.0484, 0.7303, 0.8539], ["Hf", 0.3992, 0.2686, 0.9121], ["N", 0.7773, 0.0662, 0.9404], ["O", 0.4517, 0.0553, 0.5723], ["O", 0.0675, 0.721, 0.9531], ["Hf", 0.6642, 0.7903, 0.5586], ["Ti", 0.6084, 0.8754, 0.7738], ["Hf", 0.9486, 0.7673, 0.5366], ["Hf", 0.2029, 0.6656, 0.5585], ["O", 0.4501, 0.3174, 0.7282], ["O", 0.1102, 0.066, 0.7416], ["O", 0.3475, 0.147, 0.7644], ["N", 0.6065, 0.115, 0.4907], ["O", 0.0202, 0.525, 0.8919], ["N", 0.8789, 0.1233, 0.7718], ["N", 0.7336, 0.9161, 0.6697], ["O", 0.6611, 0.7489, 0.8102], ["Ti", 0.8197, 0.0287, 0.8173], ["Hf", 0.3896, 0.9242, 0.9175], ["O", 0.7815, 0.8959, 0.753], ["N", 0.529, 0.873, 0.5152], ["N", 0.1456, 0.1201, 0.9728], ["O", 0.3914, 0.8364, 0.6818], ["O", 0.6162, 0.6301, 0.4773], ["Ti", 0.0663, 0.1029, 0.6413], ["Hf", 0.2068, 0.2247, 0.8163], ["O", 0.4499, 0.829, 0.7745], ["O", 0.2382, 0.4157, 0.6919], ["O", 0.8935, 0.4705, 0.5067], ["O", 0.3205, 0.9307, 0.9754], ["Hf", 0.843, 0.5511, 0.8947], ["Hf", 0.6112, 0.7501, 0.8816], ["Hf", 0.3338, 0.7403, 0.7376], ["O", 0.1789, 0.7892, 0.7093], ["O", 0.7025, 0.6137, 0.5647], ["Hf", 0.9824, 0.6588, 0.6395], ["O", 0.6264, 0.2613, 0.9042], ["N", 0.9188, 0.3455, 0.7369], ["O", 0.1845, 0.1194, 0.5943], ["N", 0.2515, 0.8317, 0.8833], ["Hf", 0.6202, 0.1288, 0.5583], ["O", 0.0999, 0.2317, 0.675], ["O", 0.4559, 0.4056, 0.8751], ["Hf", 0.0937, 0.3668, 0.9033], ["Hf", 0.6477, 0.2797, 0.6459], ["O", 0.2707, 0.9855, 0.5212], ["O", 0.0506, 0.3014, 0.8375], ["Hf", 0.7218, 0.5842, 0.7967], ["O", 0.5633, 0.9914, 0.7214], ["Hf", 0.5231, 0.1556, 0.759], ["O", 0.1409, 0.9653, 0.658], ["N", 0.2048, 0.4861, 0.9356], ["N", 0.5188, 0.8035, 0.9379], ["Hf", 0.8202, 0.493, 0.5653], ["N", 0.7954, 0.157, 0.854], ["O", 0.4047, 0.5938, 0.6895], ["O", 0.4549, 0.4595, 0.5087], ["O", 0.619, 0.761, 0.7141]]}, "definitions": "The barrier for holes is the channel's valence edge less the insulator's, and that for electrons is the insulator's conduction edge less the channel's. By our own rule, the glass's valence edge passes over one filled level for every 20 anions, which in oxides usually puts it 0.2 to 0.7 eV under the highest, and with nitrogen can put it further. Its conduction edge passes over up to as many empty levels that are spread over fewer than ten atoms.", "run_times": ["r²SCAN and HSE06 on the channel's crystal in our DFT code (8 atoms): 44 s on 16 vCPUs (Intel Xeon).", "melt, quench and vibrations of the glass with PET-MAD, 6 runs (99 atoms): 696 to 803 s each on 4 vCPUs (Intel Xeon).", "r²SCAN relaxation of the glass in our DFT code, 6 runs (99 atoms): 232 to 465 s each on 16 vCPUs (AMD EPYC, Intel Xeon).", "levels of the glass in our DFT code, once with HSE06 and twice with dielectric-dependent PBE0, 6 runs (99 atoms): 440 to 989 s each on 16 vCPUs (AMD EPYC, Intel Xeon).", "melt and quench of the insulator on the channel with PET-MAD, 10 runs (229 atoms): 404 to 2,013 s each on 16 vCPUs (AMD EPYC, Intel Xeon).", "r²SCAN relaxation of the stack in our DFT code, 10 runs (229 atoms): 400 to 753 s each on 16 vCPUs (AMD EPYC, Intel Xeon)."]}